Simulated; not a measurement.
{"formula": "LaP", "space_group": "Fm-3m", "property": "relaxed structure and ground state", "method": {"name": "vdW-DF2", "program": "VASP 6.6.1", "in_general": "The crystal is relaxed with density functional theory in VASP, a plane-wave PAW code, using vdW-DF2, a nonlocal van der Waals functional, with spin. DFT starts from a learned potential's guess (PET-MAD or PET-OMat) where that lies near the starting structure, and from the starting structure too where the guess goes far. A few collinear magnetic orders are tried wherever a moment survives, and the relaxation keeps the starting symmetry unless such an order lowers it. All this is at 0 K, for perfectly ordered crystals, without zero-point energy, spin–orbit coupling or a Hubbard U. VASP gives the energies, forces and stresses, and our own optimiser moves the atoms and the cell, with the stress corrected for the finite cutoff."}, "structure": {"cell": {"a": 6.193}, "sites": [["La", "4a", 0, 0, 0], ["P", "4b", 0.5, 0.5, 0.5]], "relaxed_in": "vdW-DF2", "starting_structure": "a measured one from the Crystallography Open Database", "before_relaxation": {"space_group": "Fm-3m", "cell": {"a": 6.025}, "sites": [["La", "4a", 0, 0, 0], ["P", "4b", 0.5, 0.5, 0.5]]}}, "values": {"volume_Å3_per_atom": 29.69, "density_g_per_cm3": 4.75, "formation_energy_eV_per_atom": -1.702, "band_gap_eV": 0.2, "least_direct_gap_eV": 0.42, "magnetic_order": "none"}, "measured": ["Measured at an unlisted temperature: a = 6.025 Å (Meng and Ren, Journal of Solid State Chemistry 95, 346, 1991; COD 1538844). The relaxed volume is 8.6% larger."], "notes_on_the_results": {"notes": ["Relaxed LaP: space group Fm-3m, 2 atoms in the primitive cell, 29.69 Å³ per atom, 4.75 g/cm³", "Neighbours: La has 6 P at 3.10 Å [LaP₆ octahedron]. P has 6 La at 3.10 Å.", "Formation energy: −1.702 eV per atom, from double hcp La (space group P6_3/mmc) and black P (space group Cmce; measured enthalpies usually start from red P or else from white P, which lies higher).", "Magnetism: no moments survive from a start with parallel spins.", "Band gap (vdW-DF2): 0.20 eV, indirect, from Γ to X. The least direct gap is 0.42 eV, at X."]}, "run_times": {"this_calculation": ["VASP, vdW-DF2 single point, 3 runs (2 atoms): from 17 s (5×5×5 k-mesh, spin-polarised, light settings) to 23 s (1,024 k-points) on 16 vCPUs (AMD EPYC), summing to 58 s.", "The learned potential PET-OMat, finite-difference Hessian to precondition DFT's relaxation (2 atoms): 5 s on 4 vCPUs (AMD EPYC).", "VASP, vdW-DF2 relaxation (2 atoms, 6×6×6 k-mesh, 3 steps): 92 s on 16 vCPUs (AMD EPYC).", "VASP, vdW-DF2 single point with band energies (2 atoms, 7×7×7 k-mesh, bands at 79 k-points): 26 s on 16 vCPUs (AMD EPYC).", "Together these used 47 vCPU-minutes."]}}